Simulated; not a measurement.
{"material": "P6/mmm YGa₂(0001) on P2₁/m Pt₆Si₅(001)", "family": "joints between two conductors", "design": {"substrate": "Pt6Si5", "film": "YGa2", "fit": 1}, "method": "One abrupt interface between two stoichiometric slabs in vacuum, at 0 K, with the film strained to the substrate. Each crystal was relaxed beforehand in r²SCAN+rVV10 in VASP. The learned potential PET-MAD ranked its faces and endings, and with D3 chose the arrangement, and but for a ferromagnet set the film's thinning and inner displacements and each slab's far face, which DFT holds as they are. r²SCAN+rVV10 in our DFT code (PAW, 480 eV, dipole correction) relaxed up to 6 Å on each side of the interface, and the same atoms of each slab alone, for up to three pairs of endings. The values are those of the pair with the highest work of separation less what its two cuts cost in the potential.", "check_against_measurements": {"summary": "The works were compared with published values for 30 pairs. The 6 pairs of solid elements, whose values rest on estimated surface energies, were 0.27 J/m² off (root mean square), but the 24 of a metal on a carbide, nitride or boride, mostly measured as liquid drops and then raised by 28% (the median by which the solid metals' calculated surface energies exceed their liquids' measured surface tensions), were 1.3 J/m² too high on average, and their differences hardly beat predicting none (1.15 against 1.26 J/m²). The work functions of 41 faces, nearly all of elements, were 0.31 eV off, and 0.11 eV too low on average. Works between other compounds, and the distance, are unchecked. About a fifth of the library was added after this comparison: most of its magnets, ordered alloys and semimetals, every crystal of over 24 atoms, and those with Pr, Nd or a noble gas.", "properties": {"work of separation": {"bar": "missed, with an error in a change of 1.18 J/m², against a bar of 0.45 and 1.44 for predicting no change", "least_change_taken_as_resolved": "1.45 J/m²"}, "contact potential": {"bar": "missed, with an error in a change of 0.41 eV, against a bar of 0.30 and 0.82 for predicting no change", "least_change_taken_as_resolved": "0.45 eV"}}}, "known_limit": "Where a line on other endings gives only their values, their warnings weren't printed. Such an ending may have a field, charge in its bands, next to no gap or rearranged atoms, as about half of those in a test of junctions did.", "warnings": ["Nothing tests whether the two crystals would react, or whether this interface could be grown. Other faces, endings or oxygen contents can give very different values."], "substrate": {"formula": "Pt6Si5", "space_group": "P2_1/m", "lattice_lengths_A": [6.174, 3.518, 15.455], "face": "(001)", "cells_in_the_ending": 1, "outer_planes_before_relaxing": "Pt, PtSi at 0.4 Å, Si at 1.7 Å, PtSi at 2.6 Å", "bare_work_function_eV": 5.21}, "film": {"formula": "YGa2", "space_group": "P6/mmm", "lattice_lengths_A": [4.164, 4.164, 4.111], "face": "(0001)", "cells_in_the_ending": 1, "outer_planes_before_relaxing": "Y, Ga₂ at 2.1 Å", "bare_work_function_eV": 3.8}, "fit": "3 cells of YGa₂(0001) on 2 of Pt₆Si₅(001), with [01-10] along [010], in 43.4 Å² and 71 atoms; the film is strained by −1.1% and −2.4% in the plane and +2.0% along its normal", "values": {"work_of_separation_J_per_m2": 3.56, "shortest_distance_across_A": 2.77, "contact_potential_eV": -1.41}, "standard_errors": {"work_of_separation_J_per_m2": 0.05, "shortest_distance_across_A": 0.05}, "definitions": {"work_of_separation_J_per_m2": "The energy to part the interface into two relaxed slabs, with the film still strained.", "shortest_distance_across_A": "The shortest distance between an atom of the substrate and one of the film.", "contact_potential_eV": "The film's work function less the substrate's, on the bare faces that join.", "standard_errors": "Rough allowances for tied endings, a field in a slab or charge in r²SCAN's bands. They aren't statistical, and leave out the method's own error."}, "search": ["the learned potential PET-MAD, with D3's dispersion, relaxed 48 placings of 6 pairs of endings, and has a work of separation of 3.62 J/m² for this one", "Pt₆Si₅ ends, before relaxing and in one cell of its face, in Pt, PtSi at 0.4 Å, Si at 1.7 Å, PtSi at 2.6 Å", "YGa₂ ends, before relaxing and in one cell of its face, in Y, Ga₂ at 2.1 Å"], "other_endings": ["in the same DFT with Pt₆Si₅ ending in PtSi, Pt at 0.4 Å, Pt at 2.0 Å, PtSi at 2.3 Å, which ranks 0.07 J/m² behind: contact potential −1.41 eV and work of separation 3.67 J/m²", "in the same DFT with Pt₆Si₅ ending in Si, PtSi at 0.8 Å, Pt₂ at 2.5 Å, which ranks 0.35 J/m² behind: contact potential −1.34 eV and work of separation 3.37 J/m²", "another pair of endings ties with the first, in this ranking or in the potential's alone, so its values could have come first"], "bonding": "shortest distance across 2.77 Å (Y–Pt, the film's atom first); contacts within 1.17 times their covalent radii and 0.7 Å of both atoms' shortest: Y–Pt 20.7 per nm² at 2.77–3.27 Å, Y–Si 4.6 per nm² at 3.01–3.02 Å", "structure": {"cell_A": [[-7.036, 0.0, 0.0], [-3.518, -6.174, 0.0], [0.0, 0.0, 40.32]], "symbols": "Pt Si Pt Si Pt Si Pt Pt Si Si Pt Pt Si Si Pt Pt Si Pt Si Pt Si Pt Pt Si Pt Si Pt Si Pt Pt Si Si Pt Pt Si Si Pt Pt Si Pt Si Pt Si Pt Ga Ga Y Ga Ga Y Ga Ga Y Ga Ga Y Ga Ga Y Ga Ga Y Ga Ga Y Ga Ga Y Ga Ga Y", "substrate_atoms": 44, "positions_from_the_learned_potential_A": [[-4.39, -1.56, 7.16], [-4.39, -5.39, 7.28], [-6.15, -3.83, 7.32], [-6.15, -1.81, 8.7], [-4.4, -0.2, 9.62], [-6.16, -4.6, 9.53], [-6.16, -1.91, 11.13], [-4.4, -4.19, 11.2], [-4.4, -0.45, 12.05], [-6.16, -3.55, 12.91], [-6.16, -1.22, 13.87], [-4.4, -4.96, 13.92], [-4.4, -2.62, 14.89], [-6.16, -5.73, 15.75], [-5.96, -1.92, 16.6], [-4.4, -4.33, 16.71], [-4.4, -1.59, 18.42], [-6.09, -5.97, 18.29], [-4.4, -4.48, 19.3], [-4.4, -2.51, 20.65], [-6.19, -0.94, 20.51], [-6.42, -4.8, 20.91], [-7.91, -1.56, 7.16], [-7.91, -5.39, 7.28], [-2.64, -3.83, 7.32], [-2.64, -1.81, 8.7], [-0.88, -0.2, 9.62], [-2.64, -4.6, 9.53], [-2.64, -1.91, 11.13], [-7.92, -4.19, 11.2], [-0.88, -0.45, 12.05], [-2.64, -3.55, 12.91], [-2.64, -1.22, 13.87], [-7.92, -4.96, 13.92], [-7.92, -2.62, 14.89], [-9.67, -5.73, 15.75], [-2.83, -1.92, 16.6], [-7.92, -4.23, 16.6], [-7.92, -1.88, 17.97], [-9.75, -5.98, 18.29], [-7.92, -4.48, 18.99], [-7.92, -2.46, 20.3], [-2.61, -0.94, 20.51], [-9.42, -4.8, 20.91], [-3.24, -2.86, 33.16], [-9.12, -4.91, 33.16], [-4.42, -4.91, 31.28], [-3.24, -2.85, 29.2], [-9.11, -4.91, 29.21], [-4.42, -4.93, 27.14], [-3.26, -2.85, 24.93], [-9.12, -4.92, 25.24], [-4.4, -4.92, 22.86], [-6.76, -0.8, 33.16], [-5.6, -2.86, 33.16], [-7.94, -2.85, 31.28], [-6.76, -0.8, 29.2], [-5.59, -2.85, 29.21], [-7.94, -2.82, 27.14], [-6.75, -0.81, 24.85], [-5.59, -2.85, 25.21], [-7.93, -3.05, 23.01], [-6.76, -4.92, 33.16], [-2.08, -0.8, 33.16], [-4.42, -0.8, 31.28], [-6.76, -4.91, 29.2], [-2.08, -0.8, 29.21], [-4.41, -0.81, 27.14], [-6.74, -4.92, 25.09], [-2.06, -0.82, 25.1], [-4.4, -0.54, 22.91]], "relaxed_positions_A": [[-4.39, -1.56, 7.16], [-4.39, -5.39, 7.28], [-6.15, -3.83, 7.32], [-6.15, -1.81, 8.7], [-4.4, -0.2, 9.62], [-6.16, -4.6, 9.53], [-6.16, -1.91, 11.13], [-4.4, -4.19, 11.2], [-4.4, -0.45, 12.05], [-6.16, -3.55, 12.91], [-6.16, -1.22, 13.87], [-4.4, -4.96, 13.92], [-4.4, -2.62, 14.89], [-6.16, -5.73, 15.75], [-6.0, -1.91, 16.59], [-4.4, -4.32, 16.68], [-4.4, -1.59, 18.39], [-6.09, -5.94, 18.28], [-4.4, -4.45, 19.29], [-4.41, -2.47, 20.63], [-6.19, -0.9, 20.51], [-6.42, -4.77, 20.9], [-7.91, -1.56, 7.16], [-7.91, -5.39, 7.28], [-2.64, -3.83, 7.32], [-2.64, -1.81, 8.7], [-0.88, -0.2, 9.62], [-2.64, -4.6, 9.53], [-2.64, -1.91, 11.13], [-7.92, -4.19, 11.2], [-0.88, -0.45, 12.05], [-2.64, -3.55, 12.91], [-2.64, -1.22, 13.87], [-7.92, -4.96, 13.92], [-7.92, -2.62, 14.89], [-9.67, -5.73, 15.75], [-2.79, -1.92, 16.59], [-7.91, -4.24, 16.62], [-7.92, -1.76, 18.01], [-9.74, -5.94, 18.28], [-7.92, -4.44, 18.98], [-7.93, -2.42, 20.3], [-2.63, -0.9, 20.5], [-9.42, -4.77, 20.9], [-3.24, -2.84, 33.19], [-9.11, -4.89, 33.19], [-4.41, -4.89, 31.31], [-3.23, -2.83, 29.23], [-9.11, -4.89, 29.24], [-4.41, -4.89, 27.17], [-3.24, -2.82, 24.97], [-9.12, -4.89, 25.24], [-4.4, -4.85, 22.88], [-6.76, -0.78, 33.19], [-5.59, -2.83, 33.19], [-7.93, -2.83, 31.31], [-6.75, -0.77, 29.23], [-5.59, -2.83, 29.24], [-7.93, -2.82, 27.18], [-6.75, -0.78, 24.89], [-5.58, -2.82, 25.19], [-7.91, -3.07, 22.99], [-6.76, -4.89, 33.19], [-2.08, -0.78, 33.19], [-4.41, -0.78, 31.31], [-6.75, -4.89, 29.23], [-2.07, -0.77, 29.24], [-4.41, -0.78, 27.17], [-6.74, -4.89, 25.12], [-2.06, -0.78, 25.13], [-4.4, -0.54, 22.91]], "largest_force_eV_per_A": 0.023}, "run_times": ["structure search with the learned potential PET-MAD and D3 (71 atoms): 145 s on 16 vCPUs (AMD EPYC).", "r²SCAN+rVV10 relaxation of a slab in our DFT code, 7 runs (27 to 71 atoms): 35 to 326 s each on 16 vCPUs (AMD EPYC, Intel Xeon).", "r²SCAN+rVV10 single point of a slab in our DFT code, 7 runs (27 to 71 atoms): 34 to 146 s each on 16 vCPUs (AMD EPYC)."]}